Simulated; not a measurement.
{"formula": "Zn8Ga2Al", "space_group": "C2/m", "property": "plasma frequency and Fermi velocity", "method": {"name": "r²SCAN", "program": "The DFT code and BoltzTraP2 26.3.1", "known_error": "In our tests on 28 metals, its plasma frequencies missed the measured ones by 13% in the median and were mostly too high, most of all in the magnets Fe and FeSn, at 1.7 and 2.6 times the measured."}, "notes": ["BoltzTraP2 interpolated the bands from 2684 irreducible k-points. The sums over the Fermi surface are at 300 K, without spin–orbit coupling. The plasma frequency is Drude's, unscreened. All electrons are taken to have one mean free path λ, which isn't calculated. Correlations that make electrons heavier are left out."], "caution": "The crystal's structure or ground state is in some doubt; see the notes after the results.", "structure": {"cell": {"a": 16.202, "b": 3.837, "c": 5.964, "beta": 113.26}, "sites": [["Zn", "4i", 0.0835, 0, 0.4678], ["Zn", "4i", 0.1706, 0, 0.9226], ["Zn", "4i", 0.3704, 0, 0.8045], ["Zn", "4i", 0.4577, 0, 0.2672], ["Ga", "4i", 0.2811, 0, 0.3539], ["Al", "2a", 0, 0, 0]], "relaxed_in": "r²SCAN", "starting_structure": "a calculated one from the Alexandria database"}, "values": {"plasma_frequency_eV": 7.93, "rms_fermi_velocity_1e5_m_per_s": 12.4, "resistivity_times_mean_free_path_1e-16_ohm_m2": 10.3, "lowest_plasma_frequency_eV": 6.51, "highest_plasma_frequency_eV": 9.0, "resistivity_times_mean_free_path_along_best_axis_1e-16_ohm_m2": 8.39, "resistivity_times_mean_free_path_along_worst_axis_1e-16_ohm_m2": 13.8}, "ground_state": {"method": "r²SCAN", "program": "dft", "energy_above_hull_meV_per_atom": 47, "magnetic_order": "none"}, "notes_on_the_results": {"notes": ["The plasma frequency is 9.00 eV along b, 8.07 at 5° from [10−1] and 6.51 at 21° from the normal to the ab plane, with a root mean square of 7.93. On their own k-mesh, these sums have 0.24 states per eV and atom at the Fermi level.", "The resistivity times λ is 8.39 × 10⁻¹⁶ Ω m² along b, 10.1 at 5° from [10−1] and 13.8 at 21° from the normal to the ab plane, with a harmonic mean of 10.3.", "The remaining notes are on the crystal's structure and ground state.", "The crystal's relaxation moved far from the starting structure."]}, "run_times": {"this_property": ["r²SCAN single point with band energies, 10 runs (11 atoms, 288 k-points): from 12 s (bands at 137 k-points) to 25 s (bands at 320 k-points) on 16 vCPUs (AMD EPYC), summing to 3.0 min.", "BoltzTraP2, band interpolation and Boltzmann transport, 4 runs (11 atoms, 9 bands): from 24 s (352 irreducible k-points) to 57 s (2,684 irreducible k-points) on 4 vCPUs (Intel Xeon), summing to 2.5 min.", "Together these used 59 vCPU-minutes."]}}